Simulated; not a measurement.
{"step": "CCHCHCC(C)O* → CHCHCC(C)O* + C*", "face": "Ir(211)", "about": "Part of a network of reactions for the thermal atomic layer deposition of Ir on itself. The slab was cut from the crystal at rev-vdW-DF2's lattice (a = 3.859 Å), and is 8.5 Å thick, with its lowest 50% of atoms held. It has (111) terraces three atoms wide, between (100) steps. In rev-vdW-DF2's tests of this slab with Cl, CO and an adatom, a finer k-mesh than the energies' moved an energy of adsorption by up to 0.008 eV (0.4%), a wider cell (where the site was the same) by 0.009 eV (0.5%), and more held layers by 0.02 eV (1.2%), where the percentages are of those energies' mean size.", "method": "Plane-wave PAW DFT in our DFT code. rev-vdW-DF2 made the structures and vibrations, from starts that learned potentials proposed, and r²SCAN+rVV10, optB88-vdW and RPBE are single points on those structures. optB88-vdW is close kin to rev-vdW-DF2, so their agreement shows little, and RPBE has no dispersion, so it binds large fragments too weakly. A star marks what is adsorbed. Each fragment is alone in its cell on a clean face, where a film that grows is crowded and rough. Energies are electronic, with no zero-point energy unless they say so. The slab is Ir72, with its lowest 36 atoms held, in a cell of 1.09 nm² by 25 Å, with a dipole correction. Its k-mesh is 2×2 shifted for structures and 3×3 shifted for energies, which are extrapolated from a Gaussian smearing of 0.2 eV. Each energy had a search for lower electronic states. rev-vdW-DF2's also tested for a magnet, and the other methods have spin only where it found one. Wavenumbers are with the slab held still, so by the reduced mass the stretch of a bond to one of its atoms is too low, by up to about half where that atom is much the lighter. Reactants and products are each at their lowest found, and apart, from runs that aren't among those timed here. Atoms count as bonded within 1.22 times the sum of their covalent radii plus 0.1 Å, and hollows of different stacking aren't told apart.", "search": "The learned potential PET-MAD began 18 scans and 40 guesses with the bonds half made, and refined the lowest, which it also tried at 24 other places. Another learned potential climbed from 32 copies of the lowest tops. DFT tried 1 of the lowest paths, and a lower one may exist. Moves between sites and conformers are taken to be faster than the step. One calculator jumped between all these structures, which is the likely cause of any warning on its trajectory's energy.", "known_errors": ["Against 15 barriers of small molecules on Ru, Rh, Ir and NiAl, derived from measurements (three are those of functionals that match molecular beams, one of them RPBE), the mean absolute error was 0.41 eV (46% of the mean size) in rev-vdW-DF2, 0.50 (55%) in r²SCAN+rVV10, 0.35 (39%) in optB88-vdW and 0.16 (18%) in RPBE. On average rev-vdW-DF2 put the 7 from the gas 0.56 eV (77%) too low, the 5 splittings on the surface 0.29 eV (31%) too low and the 3 recombinations 0.28 eV (22%) too high. In rev-vdW-DF2, 29 differences between them of over 0.2 eV (0.87 on average) were 58% off, and 86% had the right sign. So rev-vdW-DF2 missed our pass mark (0.2 eV and 25%, with differences under 50% off and 85% right in sign). RPBE met it. Trends between faces are barely tested. No measured case had a halogen, a precursor or a large ligand, or was on Mo or a silicide.", "A random 162 steps were searched again on PET-MAD alone, about three times as hard and from another seed. In rev-vdW-DF2 its top was over 0.1 eV lower (about 14% of a typical barrier) in 24, and that much higher in 11. Only 10 of the lower ones were converged saddles that lead to the products, and those were at most 0.5 eV lower.", "As a test of the program alone, VASP made r²SCAN+rVV10 single points on the same structures for 1099 steps of smaller fragments without spin. Its barriers differed from our DFT code's by a mean 0.004 eV (0.6% of their mean size), and by at most 0.03."], "outcome": "The top is a saddle that was converged on DFT's forces, with a negative curvature along its mode. DFT relaxations from its two sides gave the structures before and after it. Those could stop at 0.05 eV/Å, so either may be a shelf and no true minimum.", "top_above_the_reactants_eV": {"rev-vdW-DF2": 1.22, "r²SCAN+rVV10": 1.2, "optB88-vdW": 1.22, "RPBE": 1.28, "range": "0.08 eV, 7% of their mean size (0.02 eV without RPBE)"}, "reaction_energy_eV": {"rev-vdW-DF2": 0.09, "r²SCAN+rVV10": -0.01, "optB88-vdW": 0.09, "RPBE": 0.1, "range": "0.11 eV, of values near zero (0.10 eV without RPBE)", "signs": "too near zero to tell"}, "rates": {"about": "By transition-state theory, at kT/h over the highest in free energy of the top and the two sides, with no tunnelling, diffusion or count of equivalent paths. Where two fragments meet, a constant is per site, and is to be multiplied by both coverages. The adsorbate's atoms vibrate harmonically on a rigid slab, with imaginary modes and those under 50 cm⁻¹ raised to that, which understates the entropy of what is loosely bound.", "°C": [200, 300, 400], "forward": {"rev-vdW-DF2_zero_point_change_to_the_top_eV": -0.08, "rev-vdW-DF2_prefactor_over_the_top_at_300_°C_per_s": "1.2e+13", "log10_rate_constant_per_s": {"rev-vdW-DF2": [0.9, 3.1, 4.6], "r²SCAN+rVV10": [1.1, 3.3, 4.8], "optB88-vdW": [0.9, 3.1, 4.6], "RPBE": [0.3, 2.6, 4.2], "range": [0.8, 0.7, 0.6], "range_without_RPBE": [0.2, 0.2, 0.2]}}, "backward": {"rev-vdW-DF2_zero_point_change_to_the_top_eV": 0.0, "rev-vdW-DF2_prefactor_over_the_top_at_300_°C_per_s": "4.4e+12", "log10_rate_constant_per_s": {"rev-vdW-DF2": [0.5, 2.6, 4.1], "r²SCAN+rVV10": [-0.4, 1.9, 3.5], "optB88-vdW": [0.5, 2.6, 4.1], "RPBE": [0.1, 2.3, 3.8], "range": [0.9, 0.7, 0.6], "range_without_RPBE": [0.9, 0.7, 0.6]}}}, "in_rev-vdW-DF2": {"apart": {"CCHCHCC(C)O*": "C to 3 Ir (×2); C to 1 Ir (×3)", "C*": "C to 3 Ir", "CHCHCC(C)O*": "C to 4 Ir; C to 1 Ir; C to 2 Ir"}, "along_the_path": {"before": {"eV_against_the_top_on_the_structures_mesh": -1.02, "parting_C1–C2_Å": 1.44, "bonded": "C to 3 Ir; C to 1 Ir (×2); C to 4 Ir"}, "top": {"eV_against_the_top_on_the_structures_mesh": 0.0, "parting_C1–C2_Å": 2.12, "bonded": "C to 3 Ir; C to 1 Ir (×2); C to 4 Ir"}, "after": {"eV_against_the_top_on_the_structures_mesh": -1.0, "parting_C1–C2_Å": 3.17, "bonded": "C to 3 Ir; C to 2 Ir; C to 1 Ir; C to 4 Ir"}}, "at_the_top": {"bonds_to_the_slab_Å": {"C1–Ir(s)": [1.9, 1.97, 2.02], "C2–Ir(s)": [2.04], "C6–Ir(s)": [1.98], "C8–Ir(s)": [2.12, 2.15, 2.19, 2.19]}, "own_bonds_Å": {"C2–H3": 1.1, "C2–C4": 1.4, "C4–H5": 1.1, "C4–C6": 1.4, "C6–C7": 1.5, "C7–C8": 1.51, "C7–O9": 1.22}, "bader_charge_e": -1.1, "bader_charges_e": {"C1": -0.45, "C2": -0.15, "H3": 0.07, "C4": 0.02, "H5": 0.07, "C6": -0.16, "C7": 0.99, "C8": -0.45, "O9": -1.05}, "work_function_eV": {"clean": 5.53, "with_it": 5.56}, "d_band_centre_of_the_bonded_atoms_when_clean_eV": -2.08, "largest_move_of_a_slab_atom_Å": 0.19, "wavenumbers_cm-1": "262i 63 192 210 265 316 338 389 438 478 498 533 579 624 672 696 766 894 922 1030 1097 1188 1278 1399 1612 3028 3047", "structure_Å": "C1 0.00 0.00 0.82; C2 1.56 -0.82 2.00; H3 1.67 -0.10 2.82; C4 1.17 -2.13 2.28; H5 0.93 -2.42 3.31; C6 0.95 -3.04 1.25; C7 0.21 -4.32 1.51; C8 -0.38 -4.96 0.28; O9 0.10 -4.81 2.62; Ir(s) -0.75 -1.03 -0.68; Ir(s) -0.40 1.71 0.08; Ir(s) 1.88 -0.14 0.11; Ir(s) 1.49 -2.70 -0.62; Ir(s) -1.01 -3.58 -1.30; Ir(s) 1.09 -5.28 -1.31; Ir(s) -2.47 -5.36 0.01; Ir(s) -0.39 -7.06 0.03"}}, "run_times": ["a search for a fragment's poses with the learned potential PET-MAD (81 atoms): 847 s on 16 vCPUs (Intel Xeon).", "a search for a step's saddles with the learned potential PET-MAD (81 atoms): 652 s on 16 vCPUs (AMD EPYC).", "rev-vdW-DF2 search for a saddle and its ends in our DFT code, with the learned potential PET-MAD choosing the steps (81 atoms): 385 s on 16 vCPUs (AMD EPYC).", "rev-vdW-DF2 relaxation of a slab in our DFT code (72 atoms): 37 s on 16 vCPUs (AMD EPYC).", "rev-vdW-DF2 single point on a slab in our DFT code, with a search for lower electronic states, 3 runs (72 to 81 atoms): 23 to 508 s each on 16 vCPUs (AMD EPYC).", "r²SCAN+rVV10 single point on a slab in our DFT code, with a search for lower electronic states, 2 runs (72 to 81 atoms): 120 to 339 s each on 16 vCPUs (AMD EPYC, Intel Xeon).", "optB88-vdW single point on a slab in our DFT code, with a search for lower electronic states, 2 runs (72 to 81 atoms): 48 to 628 s each on 16 vCPUs (AMD EPYC, Intel Xeon).", "RPBE single point on a slab in our DFT code, with a search for lower electronic states, 2 runs (72 to 81 atoms): 37 to 92 s each on 16 vCPUs (AMD EPYC, Intel Xeon).", "searches for saddles and their ends with a learned potential, and not DFT (81 atoms): 18 s on one shared H100.", "rev-vdW-DF2 force constants of an adsorbate by finite differences in our DFT code, 2 runs (81 atoms): 359 to 566 s each on 16 vCPUs (AMD EPYC)."]}